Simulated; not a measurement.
{"formula": "PtAuZn2", "space_group": "I4/mmm", "property": "Bader charges", "method": {"name": "r²SCAN, with Bader's analysis of the density", "program": "our DFT code", "known_error": "In our tests on over 100 crystals, our DFT code's and VASP's mean charges of an element differed by 0.01 e in the median, and by about 0.3 e at most, in perchlorates, where our DFT code's match a calculation with all the electrons."}, "notes": ["A Bader charge is not an oxidation state: in a salt it's usually smaller, and in an alloy it also counts how the atoms share the space.", "Our own script averages the atoms' charges, and gives any maximum of the density on a bond between two like atoms of a non-metal or metalloid to those atoms.", "Electrons between the atoms, as in an electride, count as an atom's unless the density has a maximum there.", "The values leave out spin–orbit coupling."], "caution": "The crystal's structure or ground state is in some doubt; see the notes after the results.", "values": {"mean_charges_e": {"Pt": -0.73, "Au": -0.5, "Zn": 0.62}, "mean_basin_volumes_Å3": {"Pt": 19.1, "Au": 18.4, "Zn": 10.9}}, "structure": {"cell": {"a": 4.002, "c": 7.403}, "sites": [["Pt", "2a", 0, 0, 0], ["Au", "2b", 0, 0, 0.5], ["Zn", "4d", 0, 0.5, 0.25]], "relaxed_in": "r²SCAN", "starting_structure": "a calculated one from the Alexandria database"}, "ground_state": {"method": "r²SCAN", "program": "our DFT code", "energy_above_hull_meV_per_atom": 35, "magnetic_order": "none"}, "notes_on_the_results": {"notes": ["The remaining notes are on the crystal's structure and ground state.", "Another structure of this formula, one from Alexandria in space group P4/mmm, lies 19 meV per atom below the crystal."]}, "run_times": {"this_property": ["Our DFT code, r²SCAN single point with Bader charges (4 atoms, 3,456 k-points): 23 s on 4 vCPUs (Intel Xeon)."]}}